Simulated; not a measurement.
{"formula": "Ba3RuO7", "space_group": "P4/mbm", "property": "surface energy and work function", "of": {"face": "(0 0 1)", "terminations": ["half a plane of O, with BaRuO2 at 1.32 Å beneath it as cut", "half a plane of O, with Ba2O at 1.52 Å beneath it as cut"]}, "method": {"name": "r²SCAN on a slab", "program": "dft", "known_error": "In our r²SCAN tests, work functions were 0.2 eV too low on average and up to 0.7 (37 faces of 16 crystals), and five elements' mean surface energies within 21% of measurement; compounds' are untested."}, "notes": ["The surface stress is rough: in our test on one face of a metal, it went from 0.8 to 1.9 N/m with the mesh and the thickness.", "The cut leaves half of one plane on each side, and a face that ends in a whole plane can have very different values.", "The cut breaks 19.8 Ba–O (2.68 to 2.85 Å) and 3.3 Ru–O (1.85 Å) bonds per nm², for the two new faces together.", "The slab's two sides differ, so its energy and stress are their means, and any pair of numbers is in the order of the terminations.", "The slab is bare and stoichiometric. A learned potential (PET-OMat) chose its cut and starting positions, from which r²SCAN relaxed it, with its middle held. A reconstruction may have been missed, and no other thickness was tried."], "caution": "The crystal's structure or ground state is in some doubt; see the notes after the results.", "values": {"mean_surface_energy_J_per_m2": 0.56, "work_function_eV": [5.56, 4.03], "mean_tensile_surface_stress_averaged_over_directions_N_per_m": 0.4, "outer_atoms_move_out_from_slab_middle_A": [{"O": 0.01}, {"O": 0.14}]}, "structure": {"cell": {"a": 7.775, "c": 5.684}, "sites": [["Ba", "2a", 0, 0, 0], ["Ba", "4h", 0.1816, 0.6816, 0.5], ["Ru", "2d", 0, 0.5, 0], ["O", "2b", 0, 0, 0.5], ["O", "4g", 0.1685, 0.6685, 0], ["O", "8k", 0.3821, 0.8821, 0.233]], "relaxed_in": "r²SCAN", "starting_structure": "a calculated one from the Alexandria database", "slab": {"atoms": 44, "thickness_A": 11.4, "surface_cell": {"a": 7.78, "b": 7.78, "gamma": 90.0}}}, "ground_state": {"method": "r²SCAN", "program": "dft", "energy_above_hull_meV_per_atom": 136, "magnetic_order": "none"}, "notes_on_the_results": {"notes": ["Relaxing forms new O–O bonds of 1.33 Å.", "The crystal has no moments, but the slab lies lower with spin, which was started as parallel moments on the O atoms that had paired up. No other start was tried. It ends with some spins opposed to the others, and a net moment of 0.7 μB. Within atomic spheres, the moments' sizes are 0.33 μB on 2 paired O, 0.37 to 0.76 μB on 3 Ru and 0.16 to 0.17 μB on 4 other O. Even atoms more than 3.5 Å below the faces have up to 0.37 μB, so the values may depend on the slab's thickness, or the crystal itself may gain by spin.", "The remaining notes are on the crystal's structure and ground state.", "The ground state's bands, in r²SCAN, touch or overlap only slightly, and that functional can close a real gap."]}, "run_times": {"this_property": ["The learned potential PET-OMat, first guess at the structure, which DFT may not use (22 atoms): 10 s on 4 vCPUs (AMD EPYC).", "The learned potential PET-OMat, screening and relaxations of candidate slabs, 3 runs (at most 112 atoms): from 4.3 min (1 face) to 13 min (13 faces) on 16 vCPUs, summing to 25 min.", "r²SCAN relaxation in a fixed cell, 4 runs (cell with vacuum): from 64 s (44 atoms, 35 k-points, 6 steps) to 3.6 min (66 atoms, 20 k-points, 9 steps) on 16 vCPUs (AMD EPYC), summing to 8.4 min.", "r²SCAN single point, 5 runs: from 25 s (22 atoms, 630 k-points) to 2.0 min (66 atoms, 42 k-points, cell with vacuum) on 16 vCPUs (AMD EPYC), summing to 4.5 min.", "r²SCAN single point with band energies, 2 runs (cell with vacuum): 1.9 min (44 atoms, 70 k-points, bands at 22 k-points) and 2.9 min (66 atoms, 42 k-points, bands at 14 k-points) on 16 vCPUs (AMD EPYC).", "r²SCAN single point, 5 runs (cell with vacuum): from 77 s (44 atoms, 25 k-points) to 12 min (66 atoms, 42 k-points, spin-polarised) on 16 vCPUs (Intel Xeon), summing to 28 min.", "r²SCAN single point (44 atoms, 49 k-points, spin-polarised, cell with vacuum): 8.4 min on 4 vCPUs (Intel Xeon).", "r²SCAN relaxation in a fixed cell, 2 runs (spin-polarised, cell with vacuum, 10 steps): 4.3 min (44 atoms, 25 k-points) and 8.8 min (66 atoms, 20 k-points) on 16 vCPUs (Intel Xeon).", "Together these used 23 vCPU-hours.", "These runs were for 4 cuts of its faces together."]}}